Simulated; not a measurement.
{"subject": "SiGe with Pb on 1.56% of the Ge sites (3.7×10²⁰ cm⁻³)", "series": ["Dopants on 1.56% of the Ge sites of SiGe (3.7×10²⁰ cm⁻³)", "Pb on Ge in SiGe"], "host": {"name": "SiGe", "space_group": "F-43m", "conventional_vectors_ang": {"a": [5.547, 0.0, 0.0], "b": [0.0, 5.547, 0.0], "c": [0.0, 0.0, 5.547]}, "about": "Its lattice was relaxed beforehand in our DFT code, with r²SCAN. It's an ordered model of an alloy whose real crystals are usually disordered.", "conduction_edge_at": "0.83 of the way from Γ to X", "valence_edge_at": "Γ"}, "cell": {"about": "One neutral dopant in a periodic cell with the undoped lattice, so the dopants form an ordered array, all of them substitutional, with no pairs, clusters or compensating defects. It doesn't show whether so much can be dissolved, or how much of it would be active in a real sample. In particular, one neutral dopant can't form a negative DX centre by taking another's electron.", "formula": "Ge63Si64Pb", "nearest_dopants_apart_ang": 15.7, "vectors_ang": [[0.0, 11.094, 11.094], [11.094, 0.0, 11.094], [11.094, 11.094, 0.0]]}, "structure": {"method": "r²SCAN in VASP 6.6.1 (our patched build), on a k-mesh of 3×3×3, through Γ, with our own optimiser. PBEsol first relaxed 6 starts with no symmetry in a cell of 64 atoms: the dopant on its site, with its neighbours moved out or in, with a bond broken in either of two ways, and shaken. r²SCAN then relaxed the lowest few there, each with the symmetry that it nearly had, and the best once more with no symmetry and a bond stretched. The lowest, and up to three others that might be lower at this concentration, were then relaxed in this cell. A form with less symmetry is taken only if it's lower by about 0.03 eV. In r²SCAN, a dopant whose valence differs from the replaced atom's began with a moment, and unless one is given lost it, or was lower without it. A hybrid's own relaxation, which wasn't run, might trap a carrier that this leaves free.", "site": "Ge site, beside 4 Si", "point_group": "-43m", "keeps_the_site's_symmetry": true, "dopant's_move_ang": 0.0, "bonds_ang": ["Si 2.574", "Si 2.574", "Si 2.574", "Si 2.574"], "the_replaced_atom's_bonds_ang": ["Si 2.402", "Si 2.402", "Si 2.402", "Si 2.402"], "atoms_near_the_dopant_ang": ["Pb 0.000 0.000 0.000", "Si 1.486 -1.486 -1.486", "Si -1.486 1.486 -1.486", "Si -1.486 -1.486 1.486", "Si 1.486 1.486 1.486", "Ge 2.803 2.803 0.000", "Ge -2.803 -2.803 0.000", "Ge 2.803 0.000 2.803", "Ge -0.001 -2.803 2.803", "Ge -2.803 0.000 -2.803", "Ge -0.001 2.803 -2.803", "Ge 0.000 2.803 2.803", "Ge -2.803 -0.001 2.803", "Ge -2.803 2.803 -0.001", "Ge 0.000 -2.803 -2.803", "Ge 2.803 -0.001 -2.803", "Ge 2.803 -2.803 -0.001"]}, "lattice_strain": {"method": "r²SCAN in VASP 6.6.1 (our patched build): the doped cell's stress, less the undoped cell's and corrected for the plane waves' cutoff and the forces left on its atoms, over the host's stiffness. This is the strain that would free the cell, to first order, averaged over the dopant's orientations. It includes the free carriers' own effect. The bands below are at the undoped lattice, and the gap's further change is the undoped host's under this strain, in r²SCAN.", "known_error": "Against measured lattices, for 17 dopants in Si, Ge, diamond, GaAs, GaSb and two oxides, the median error in the strain over the dopants' density was 0.25 Å³, or 9%, with every sign right, which passed our check. In those oxides, Nb's in SrTiO₃ was 1% too large, and Sn's in In₂O₃ 37% too small. It has no layered host.", "mean_linear_strain_percent": 0.169, "linear_strain_over_the_dopants'_density_ang3": 4.6, "gap's_further_change_eV": 0.008}, "bands": {"method": "Each method is a self-consistent run in VASP 6.6.1 (our patched build) on the structure above, with a Gaussian smearing of 0.08 eV and no spin–orbit coupling. Our own script unfolds its orbitals by projecting them on the host's Bloch states. A doped cell's band edge is where most of the weight of the host's edge state has gone, so the dopant's own states may lie in the gap beyond it. Where the dopant splits degenerate states, an edge or valley is the mean of those that fold onto one k-point of the cell. Changes are from the same cell with no dopant, and an edge's own shift is against the mean potential at the cores of the host's atoms beyond the dopant's neighbours. A share on an atom is that of the weight within all the atoms' spheres. Carriers count as free where over half of their orbital (or 35%, if that gives a whole number of them) lies on the host's few states nearest the edge, or nearly all on its nearest dozen, and the edge itself holds some. Two filled orbitals that share one such state evenly count as one. The plane waves reach 330 eV, with the PAW files Ge_GW, Pb_d_GW and Si_GW. HSE06 takes Pb_d for the dopant. The array folds host states near the conduction edge onto each other, and the dopant's self-consistent potential mixes them. The scattering potential is the root-mean-square matrix element between those that first become nearly level, about 0.04 eV from the edge and 0.57 Å⁻¹ apart, times the cell's volume. Where a second band is nearly level at the same wavevector, the mean includes the element with it too, which may be zero by symmetry. In the Born approximation the rate of scattering between them goes as its square. It isn't a mobility, and says nothing of scattering between other states. It's left out where the dopant mixes them strongly with further levels.", "known_error": "For 11 isovalent dopants in tetrahedral hosts and In₂O₃, HSE06's change of gap, with the lattice free, always had the measured sign, and a median error of 0.02 eV, or 18% (15 to 34% in the meta-GGAs). It missed our check on the differences between one host's dopants. In our tests on F in ZnO and Al in Si, a cutoff of 620 eV with finer grids moved the meta-GGAs' change of gap, Fermi level and mass by at most 1%. For Al in 54 atoms of Si, a finer k-mesh moved HSE06's by 3%, 1% and under 1%. The array's shape matters. For 147 dopants in two shapes of cell, scaled to one concentration, r²SCAN's change of gap differed by a median of 0.012 eV (28% of it), and for one in ten by over 0.04 eV, or more than its own size.", "HSE06, a screened hybrid": {"k_mesh": "2×2×2, through Γ", "spin": "It was run without spin.", "outcome": "It gives no free carriers.", "undoped_gap_eV": 1.092, "gap_change_eV": -0.028, "conduction_edge": {"shift_eV": 0.0, "weight_kept_percent": 99, "on_the_dopant_percent": 0.9}, "valence_edge": {"shift_eV": 0.028, "weight_kept_percent": 98, "on_the_dopant_percent": 2.1}, "gap_between_the_cell's_filled_and_empty_bands_at_the_k_points_run_eV": 1.064, "next_valleys": [{"band": "conduction", "at": "L", "from_the_edge_when_undoped_eV": 0.427, "change_eV": -0.004}], "conduction_band_at_the_level_that_one_electron_for_each_dopant_would_reach": {"slope_over_the_undoped_band's": 1.0, "at_each_pair_of_k_points": [1.0, 1.0], "with_only_the_seven_nearest_put_down_to_the_array": 1.0, "with_the_array's_own_slowing": 0.99, "weight_kept_percent": 99, "on_the_dopant_percent": 0.9, "mostly_in_its_shell": "s", "on_the_replaced_atom_when_undoped_percent": 0.8}, "scattering_potential_for_electrons_eV_ang3": 2.0}, "r²SCAN, a meta-GGA": {"k_mesh": "5×5×5, through Γ", "spin": "It was run without spin.", "outcome": "It gives no free carriers.", "undoped_gap_eV": 0.774, "gap_change_eV": -0.027, "conduction_edge": {"shift_eV": 0.0, "weight_kept_percent": 99, "on_the_dopant_percent": 1.0}, "valence_edge": {"shift_eV": 0.028, "weight_kept_percent": 98, "on_the_dopant_percent": 2.1}, "gap_between_the_cell's_filled_and_empty_bands_at_the_k_points_run_eV": 0.746, "next_valleys": [{"band": "conduction", "at": "L", "from_the_edge_when_undoped_eV": 0.421, "change_eV": -0.007}], "conduction_band_at_the_level_that_one_electron_for_each_dopant_would_reach": {"slope_over_the_undoped_band's": 1.0, "at_each_pair_of_k_points": [1.0, 1.0], "with_only_the_seven_nearest_put_down_to_the_array": 1.0, "with_the_array's_own_slowing": 0.99, "weight_kept_percent": 98, "on_the_dopant_percent": 1.1, "mostly_in_its_shell": "s", "on_the_replaced_atom_when_undoped_percent": 0.8}, "scattering_potential_for_electrons_eV_ang3": 2.0}, "TASK, a meta-GGA made for band gaps": {"k_mesh": "5×5×5, through Γ", "spin": "It was run without spin.", "outcome": "It gives no free carriers.", "undoped_gap_eV": 1.105, "gap_change_eV": -0.032, "conduction_edge": {"shift_eV": -0.002, "weight_kept_percent": 99, "on_the_dopant_percent": 1.1}, "valence_edge": {"shift_eV": 0.03, "weight_kept_percent": 98, "on_the_dopant_percent": 2.1}, "gap_between_the_cell's_filled_and_empty_bands_at_the_k_points_run_eV": 1.073, "next_valleys": [{"band": "conduction", "at": "L", "from_the_edge_when_undoped_eV": 0.541, "change_eV": 0.001}], "conduction_band_at_the_level_that_one_electron_for_each_dopant_would_reach": {"slope_over_the_undoped_band's": 1.0, "at_each_pair_of_k_points": [1.0, 1.0], "with_only_the_seven_nearest_put_down_to_the_array": 1.0, "with_the_array's_own_slowing": 0.98, "weight_kept_percent": 98, "on_the_dopant_percent": 1.2, "mostly_in_its_shell": "s", "on_the_replaced_atom_when_undoped_percent": 0.8}, "scattering_potential_for_electrons_eV_ang3": 2.0}, "LAK, a meta-GGA made for gaps and bonding": {"k_mesh": "5×5×5, through Γ", "spin": "It was run without spin.", "outcome": "It gives no free carriers.", "undoped_gap_eV": 1.111, "gap_change_eV": -0.031, "conduction_edge": {"shift_eV": 0.0, "weight_kept_percent": 99, "on_the_dopant_percent": 1.0}, "valence_edge": {"shift_eV": 0.031, "weight_kept_percent": 97, "on_the_dopant_percent": 2.3}, "gap_between_the_cell's_filled_and_empty_bands_at_the_k_points_run_eV": 1.079, "next_valleys": [{"band": "conduction", "at": "L", "from_the_edge_when_undoped_eV": 0.451, "change_eV": -0.022}], "conduction_band_at_the_level_that_one_electron_for_each_dopant_would_reach": {"slope_over_the_undoped_band's": 1.0, "at_each_pair_of_k_points": [1.0, 1.0], "with_only_the_seven_nearest_put_down_to_the_array": 1.0, "with_the_array's_own_slowing": 0.99, "weight_kept_percent": 98, "on_the_dopant_percent": 1.1, "mostly_in_its_shell": "s", "on_the_replaced_atom_when_undoped_percent": 0.8}, "scattering_potential_for_electrons_eV_ang3": 5.0}, "agreement": "The methods agree on the number of free carriers. At the undoped lattice the gap narrows in HSE06, r²SCAN, TASK and LAK."}, "run_times": ["PBEsol relaxation of a doped cell in VASP, 6 runs (64 atoms): 205 to 351 s each on 8 vCPUs (AMD EPYC).", "r²SCAN relaxation of a doped cell in VASP (64 atoms): 345 s on 16 vCPUs (Intel Xeon).", "r²SCAN relaxation of a doped cell in VASP, 2 runs (64 to 128 atoms): 590 to 645 s each on 32 vCPUs (AMD EPYC, Intel Xeon).", "r²SCAN stress of the doped cell in VASP (128 atoms): 1,776 s on 32 vCPUs (AMD EPYC).", "r²SCAN stress of the undoped cell in VASP (128 atoms): 1,662 s on 32 vCPUs (AMD EPYC).", "r²SCAN bands of the doped cell in VASP (128 atoms): 1,170 s on 32 vCPUs (AMD EPYC).", "r²SCAN bands of the undoped cell in VASP (128 atoms): 1,209 s on 32 vCPUs (AMD EPYC).", "TASK bands of the doped cell in VASP (128 atoms): 1,227 s on 32 vCPUs (Intel Xeon).", "TASK bands of the undoped cell in VASP (128 atoms): 1,168 s on 32 vCPUs (AMD EPYC).", "LAK bands of the doped cell in VASP (128 atoms): 1,264 s on 32 vCPUs (Intel Xeon).", "LAK bands of the undoped cell in VASP (128 atoms): 1,206 s on 32 vCPUs (AMD EPYC).", "HSE06 bands of the doped cell in VASP (128 atoms): 13,534 s on 32 vCPUs (AMD EPYC).", "HSE06 bands of the undoped cell in VASP (128 atoms): 9,021 s on 32 vCPUs (Intel Xeon)."]}